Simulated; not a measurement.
{"formula": "Pt2ZrSi", "space_group": "Cmcm", "property": "relaxed structure and formation energy", "method": {"name": "r²SCAN", "program": "our DFT code", "known_error": "On alloys and other crystals with few anions or none in our tests, it missed measured formation enthalpies by 0.05 eV per atom and volumes by 1.5% on average. Its competing phases and elements may have used any of our builds. Put on one zero, their energies agreed within 0.13 meV per atom in nine of ten, but about one magnetic run in fifty ended in another state."}, "notes": ["A learned potential took the relaxation's first steps, and DFT finished it. No distortion of lower symmetry was looked for, except any that an order of spins or orbitals brings, so the crystal may be unstable against one.", "The values with spin–orbit coupling rest on a further run, with no atom moved. All the others leave it out. In our tests on six compounds, our DFT code and VASP differed by 0.01 eV per atom on average in the coupling's effect on the formation energy.", "The hull is built from a list of measured and predicted phases of these elements, in the same method. Most of those were relaxed by a learned potential and then loosely by DFT, which in a few left the potential's cell as it was.", "In our tests the cohesive energies of 22 transition metals missed by 0.4 eV per atom on average, and a compound carries its elements' errors in proportion.", "The states at the Fermi level are averaged over about 0.1 eV.", "The formation energy is relative to fcc Pt, ω-Zr (lower in r²SCAN than its usual form) and diamond Si.", "Our list of phases has no other structure of this formula, so none was compared."], "values": {"formation_energy_eV_per_atom": -1.138, "energy_above_hull_meV_per_atom": 0, "cohesive_energy_eV_per_atom": 6.57, "band_gap_eV": 0.0, "states_at_fermi_level_per_eV_per_atom": 0.37, "unenhanced_sommerfeld_coefficient_mJ_per_K2_per_mol_of_atoms": 0.87, "density_g_per_cm3": 13.13, "volume_Å3_per_atom": 16.1, "magnetic_order": "none", "formation_energy_with_spin_orbit_eV_per_atom": -1.121, "band_gap_with_spin_orbit_eV": 0.0, "states_at_fermi_level_with_spin_orbit_per_eV_per_atom": 0.36, "dimensions_of_bonding": 3, "is_polar": false, "nearest_neighbours_Å": {"Pt–Si": 2.44, "Zr–Si": 2.74}, "neighbours": {"Pt": "3 Si (1 at 2.44 and 2 at 2.52 Å), 4 Pt (2 at 2.78 and 2 at 2.95 Å) and 5 Zr (2 at 2.93, 2 at 3.06 and 1 at 3.22 Å) [distorted cuboctahedron]", "Zr": "3 Si (1 at 2.74 and 2 at 2.85 Å), 10 Pt (4 at 2.93, 4 at 3.06 and 2 at 3.22 Å) and 2 Zr at 3.63 Å", "Si": "6 Pt (2 at 2.44 and 4 at 2.52 Å) and 3 Zr (1 at 2.74 and 2 at 2.85 Å)"}, "shortest_distances_of_other_pairs_Å": {"Si–Si": 3.87}, "lowest_mixture_of_other_formulas": [{"formula": "ZrPtSi", "space_group": "Pnma", "share_of_atoms": 0.562, "formation_energy_eV_per_atom": -1.236, "structure_is_from": "the Materials Project"}, {"formula": "ZrPt5Si", "space_group": "P4/mmm", "share_of_atoms": 0.438, "formation_energy_eV_per_atom": -1.013, "structure_is_by_analogy": true}], "energy_above_that_mixture_meV_per_atom": 0}, "structure": {"cell": {"a": 3.872, "b": 9.657, "c": 6.891}, "sites": [["Pt", "8f", 0, 0.1398, 0.0482], ["Zr", "4c", 0, 0.4409, 0.25], ["Si", "4c", 0, 0.7245, 0.25]], "relaxed_in": "r²SCAN", "before_relaxation": {"source": "a calculated one from the Open Quantum Materials Database", "space_group": "Cmcm", "cell": {"a": 3.888, "b": 9.714, "c": 6.951}, "sites": [["Pt", "8f", 0, 0.1392, 0.0487], ["Zr", "4c", 0, 0.4418, 0.25], ["Si", "4c", 0, 0.7255, 0.25]]}}, "notes_on_the_results": {"notes": ["The relaxed crystal is itself among the listed phases, one from OQMD.", "No lower state came from starting with parallel or opposed spins."]}, "run_times": {"relaxation_and_ground_state": ["The learned potential PET-MAD, first guess at the structure, which DFT may not use (8 atoms): 10 s on 4 vCPUs (Intel Xeon).", "Our DFT code, r²SCAN single point, 8 runs (8 atoms): from 11 s (300 k-points, light settings) to 25 s (240 k-points, spin-polarised, light settings) on 4 vCPUs (AMD EPYC), summing to 2.3 min.", "Our DFT code, r²SCAN single point, 4 runs (16 atoms, spin-polarised, light settings): from 11 s to 13 s (both of those: 150 k-points) on 16 vCPUs (AMD EPYC), summing to 47 s.", "Our DFT code, r²SCAN relaxation (8 atoms, 288 k-points, 5 steps): 10 s on 16 vCPUs (AMD EPYC).", "Our DFT code, r²SCAN single point with band energies (8 atoms, 320 k-points, bands at 295 k-points): 8 s on 16 vCPUs (AMD EPYC).", "Our DFT code, r²SCAN single point with density of states (8 atoms, 144 k-points, 1,152-point k-mesh for the density of states): 26 s on 4 vCPUs (AMD EPYC).", "Our DFT code, r²SCAN+SOC single point with density of states (8 atoms, 144 k-points, 1,152-point k-mesh for the density of states): 20 s on 16 vCPUs (AMD EPYC).", "Together these used 34 vCPU-minutes."]}}